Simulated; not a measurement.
{"material": "amorphous Si₅₃C₄₇ at 2.259 g/cm³", "family": "covalent amorphous films", "design": {"base": "C", "second": "Si", "second_percent": 53, "third": null, "third_percent": 0, "fourth": null, "fourth_percent": 0, "packing": 88}, "nominal_atomic_percent": {"C": 47.0, "Si": 53.0}, "method": "One cell of this glass, which learned potentials quenched from the melt and DFT then relaxed. One cell's values scatter about the glass's. Springs hindered gas molecules from forming while it was hot, and where there is Si they also hinder any O from bonding to C or H. The density is an input. So fast a quench leaves far more dangling bonds than a real film has, and the composition may really crystallise or unmix. VASP then calculated the cells in r²SCAN+rVV10 at one k-point, without spin. A cell counts as relaxed if no force is over 0.15 eV/Å. A learned potential proposes how the ions follow a strain or a field, and directions in which it slides are pinned. That can leave one cell's modulus a fifth too high. The moduli are Voigt's averages, an upper bound. Neighbours are counted within 0.4 Å of the sum of their covalent radii but not across four-membered rings, and their means are over the atoms other than hydrogen. The mean bond length averages each kind of bond's median, and leaves out bonds to hydrogen. The formation energy is from the elements' crystals and molecules, whose runs had their own cutoff and k-meshes, with no correction. The electrons' responses are plain r²SCAN's. The spectrum is of independent electrons on a finer mesh, with the empty bands raised by HSE06's shift. The index is at 633 nm, from ε∞ in a finite field, with that spectrum's dispersion. A defect's absorption can pull a cell's index below √ε∞.", "check_against_measurements": {"summary": "Against measurements on deposited films, at their measured densities, this method's mean error, and its root-mean-square error in a change, were: Young's modulus 15% high and 31% (9 cases, and 4 with no value); index 31% high and 76% (10 cases, and 7 with no value); dielectric constant κ 4% low and 23% (13 cases, and 1 with no value). Over amorphous materials of all sorts, they were 1% high and 2% for 50 bond lengths, and 1% high and 13% for 53 coordination numbers. The index did no better than predicting no change. No formation energy or thermal conductivity was compared.", "properties": {"Young's modulus": {"bar": "missed, with an error in a change of 31%, against a bar of 22% and 143% for predicting no change", "least_change_taken_as_resolved": "37%"}, "dielectric constant κ": {"bar": "missed, with an error in a change of 23%, against a bar of 15% and 40% for predicting no change", "least_change_taken_as_resolved": "27%"}, "mean bond length": {"bar": "missed, with an error in a change of 2.7% among films, against a bar of 2% and 22% for predicting no change", "least_change_taken_as_resolved": "4%"}, "mean coordination number": {"bar": "missed, with an error in a change of 13% (15% among films), against a bar of 10% and 69% for predicting no change", "least_change_taken_as_resolved": "17%"}}, "failed": {"refractive index": "an error in a change of 76%, against a bar of 3.5% and 18% for predicting no change"}}, "atoms_in_the_cell": {"C": 47, "Si": 53}, "density_g_per_cm3": 2.259, "youngs_modulus_gpa": 172.074, "mean_coordination": 3.84, "mean_bond_length_angstrom": 1.958, "formation_energy_ev_per_atom": 0.352, "pressure_gpa": -5.15, "bulk_modulus_gpa": 92.387, "shear_modulus_gpa": 72.326, "failures": [], "structure_from_the_learned_potential": {"cubic_cell_side_angstrom": 11.47, "positions_angstrom": {"C": [[2.584, 6.791, 1.082], [1.547, 1.451, 3.075], [0.965, 6.026, 10.45], [2.241, 6.507, 5.498], [11.173, 10.067, 9.142], [4.898, 2.385, 9.961], [9.11, 8.997, 7.693], [4.965, 0.433, 2.667], [6.424, 2.269, 7.205], [5.455, 2.661, 1.173], [2.718, 6.047, 4.273], [0.61, 8.591, 4.604], [5.56, 3.687, 4.251], [3.261, 6.563, 8.453], [7.34, 8.362, 5.26], [10.137, 6.583, 5.693], [9.361, 10.754, 0.208], [7.717, 10.619, 3.243], [10.904, 10.715, 2.774], [9.507, 8.037, 3.058], [4.364, 8.966, 7.321], [5.942, 4.895, 8.607], [11.415, 6.17, 2.526], [8.821, 4.892, 3.246], [0.153, 8.709, 0.629], [5.203, 7.561, 10.182], [9.617, 7.905, 10.206], [6.72, 11.104, 6.258], [6.693, 8.009, 10.308], [4.87, 10.864, 11.05], [5.119, 6.325, 5.938], [7.552, 1.913, 4.134], [7.918, 6.685, 7.657], [6.996, 0.999, 11.175], [8.528, 0.283, 8.731], [5.975, 8.94, 1.651], [4.927, 9.239, 4.405], [2.478, 9.002, 10.051], [9.531, 6.883, 11.378], [9.465, 3.876, 2.604], [1.576, 8.653, 3.46], [7.619, 4.678, 5.863], [2.363, 3.391, 0.642], [5.99, 6.296, 3.391], [4.063, 5.065, 10.962], [0.577, 7.642, 7.807], [2.363, 10.667, 1.323]], "Si": [[9.792, 10.724, 7.933], [1.53, 7.743, 11.3], [5.528, 0.747, 0.896], [3.625, 6.978, 6.707], [7.633, 6.603, 11.409], [4.078, 3.266, 0.033], [5.621, 0.634, 9.822], [2.971, 0.182, 2.774], [9.969, 6.372, 3.789], [11.069, 4.433, 1.778], [1.347, 2.842, 1.968], [9.11, 5.364, 6.856], [5.8, 2.242, 3.064], [9.119, 2.054, 3.02], [7.805, 0.177, 4.857], [2.776, 9.678, 6.648], [5.818, 7.572, 4.682], [3.939, 8.299, 9.045], [5.817, 10.218, 2.992], [5.767, 9.638, 6.075], [3.055, 9.709, 4.255], [8.664, 7.825, 6.385], [1.771, 6.836, 2.799], [4.579, 5.358, 4.357], [9.224, 11.234, 1.977], [0.887, 9.797, 1.966], [4.375, 6.623, 0.445], [8.452, 0.228, 10.498], [3.128, 10.291, 11.29], [6.541, 2.791, 11.111], [10.598, 9.53, 4.164], [1.322, 9.423, 8.561], [4.642, 5.832, 9.453], [10.479, 9.581, 10.871], [2.283, 5.127, 0.063], [6.938, 0.603, 7.785], [7.412, 4.678, 9.912], [7.133, 4.928, 4.032], [5.991, 9.36, 11.426], [0.507, 7.296, 5.905], [10.548, 8.317, 8.638], [10.438, 7.509, 1.487], [8.105, 7.982, 9.004], [1.485, 6.381, 8.747], [6.178, 7.095, 1.75], [5.543, 3.125, 8.443], [6.523, 5.678, 7.021], [10.651, 5.355, 10.888], [6.826, 2.994, 5.578], [8.167, 8.959, 3.763], [9.55, 4.21, 9.029], [11.322, 0.889, 3.651], [10.11, 11.338, 5.628]]}}, "structure_relaxed_by_dft": {"cubic_cell_side_angstrom": 11.47, "positions_angstrom": {"C": [[2.551, 6.851, 1.078], [1.534, 1.463, 3.084], [0.966, 6.054, 10.435], [2.216, 6.546, 5.489], [11.097, 10.075, 9.2], [4.889, 2.384, 10.04], [9.117, 8.972, 7.64], [4.956, 0.457, 2.727], [6.386, 2.248, 7.251], [5.48, 2.669, 1.236], [2.69, 6.081, 4.267], [0.514, 8.624, 4.505], [5.562, 3.649, 4.318], [3.311, 6.536, 8.469], [7.3, 8.363, 5.095], [10.13, 6.62, 5.682], [8.811, 10.397, 0.209], [7.718, 10.694, 3.284], [10.823, 10.778, 2.657], [9.476, 8.088, 3.034], [4.3, 8.909, 7.277], [5.962, 4.876, 8.602], [11.389, 6.187, 2.509], [8.802, 4.921, 3.242], [0.087, 8.743, 0.597], [5.255, 7.564, 10.203], [9.605, 7.817, 10.152], [6.666, 11.089, 6.253], [6.745, 8.03, 10.383], [5.107, 10.778, 11.224], [5.09, 6.28, 5.915], [7.574, 1.917, 4.189], [7.836, 6.743, 7.585], [7.046, 1.095, 11.212], [8.48, 0.226, 8.689], [6.505, 8.837, 1.888], [4.868, 9.191, 4.347], [2.516, 9.037, 10.09], [9.526, 6.844, 11.367], [9.462, 3.906, 2.591], [1.526, 8.738, 3.448], [7.636, 4.677, 5.889], [2.37, 3.447, 0.683], [5.941, 6.196, 3.353], [4.091, 5.098, 11.001], [0.664, 7.751, 7.785], [2.409, 10.668, 1.33]], "Si": [[9.776, 10.7, 7.91], [1.497, 7.781, 11.3], [5.594, 0.758, 0.957], [3.639, 6.964, 6.717], [7.634, 6.521, 11.367], [4.094, 3.311, 0.095], [5.624, 0.61, 9.909], [2.971, 0.213, 2.789], [9.938, 6.403, 3.783], [11.062, 4.439, 1.737], [1.332, 2.848, 1.97], [9.092, 5.423, 6.921], [5.83, 2.231, 3.129], [9.119, 2.075, 3.008], [7.831, 0.159, 4.89], [2.776, 9.789, 6.707], [5.777, 7.495, 4.627], [3.973, 8.292, 9.083], [5.834, 10.267, 3.041], [5.807, 9.566, 5.972], [3.046, 9.72, 4.245], [8.603, 7.856, 6.289], [1.72, 6.839, 2.781], [4.556, 5.302, 4.347], [9.061, 11.264, 1.972], [0.838, 9.865, 1.898], [4.353, 6.722, 0.41], [8.349, 0.201, 10.428], [3.324, 10.21, 11.388], [6.538, 2.846, 11.141], [10.454, 9.495, 3.989], [1.323, 9.557, 8.683], [4.719, 5.846, 9.491], [10.285, 9.46, 10.858], [2.299, 5.168, 0.063], [6.855, 0.571, 7.809], [7.47, 4.646, 9.866], [7.137, 4.898, 4.07], [6.847, 9.5, 0.157], [0.476, 7.343, 5.897], [10.552, 8.308, 8.602], [10.418, 7.511, 1.471], [8.078, 7.96, 8.971], [1.55, 6.506, 8.794], [6.156, 6.992, 1.717], [5.511, 3.113, 8.484], [6.495, 5.667, 7.0], [10.655, 5.335, 10.852], [6.832, 2.988, 5.641], [7.856, 8.865, 3.302], [9.646, 4.115, 8.974], [11.289, 0.886, 3.644], [10.189, 11.245, 5.607]]}}, "run_times": ["melt and quenches on learned NEPs in LAMMPS, and an anneal on PET-MAD-S 1.6, 6 runs (100 atoms): 2,216 to 4,347 s each on 4 vCPUs (AMD EPYC, Intel Xeon).", "r²SCAN+rVV10 relaxation in VASP, 5 runs (100 atoms): 418 to 1,612 s each on 16 vCPUs (AMD EPYC, Intel Xeon).", "r²SCAN response to a field in VASP, with no result, 2 runs: 42 to 52 s each on 16 vCPUs (Intel Xeon).", "r²SCAN+rVV10 elastic constants in VASP, 5 runs (100 atoms): 700 to 1,112 s each on 16 vCPUs (AMD EPYC, Intel Xeon).", "HSE06 levels in VASP, 3 runs (100 atoms): 110 to 172 s each on 16 vCPUs (AMD EPYC).", "r²SCAN optical spectrum in VASP, 3 runs (100 atoms): 472 to 583 s each on 16 vCPUs (AMD EPYC).", "r²SCAN response to a field in VASP (100 atoms): 1,251 s on 16 vCPUs (Intel Xeon).", "r²SCAN response to a field in VASP (again, by damped steps, as the Born charges had missed their sum rule) (100 atoms): 10,129 s on 16 vCPUs (AMD EPYC).", "r²SCAN+rVV10 force constants in VASP (100 atoms): 728 s on 16 vCPUs (AMD EPYC)."]}